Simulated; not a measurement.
{"formula": "Mo3Si4", "space_group": "I4/mmm", "property": "relaxed structure and formation energy", "method": {"name": "r²SCAN", "program": "dft", "known_error": "On alloys and other crystals with few anions or none in our tests, it missed measured formation enthalpies by 0.05 eV per atom and volumes by 1.5% on average. Its competing phases and elements may have used one too. Put on one zero, their energies agreed within 0.13 meV per atom in nine of ten, but about one magnetic run in fifty ended in another state."}, "notes": ["A learned potential took the relaxation's first steps, and DFT finished it. No distortion of lower symmetry was looked for, except any that an order of spins or orbitals brings, so the crystal may be unstable against one.", "The hull is built from a list of measured and predicted phases of these elements, in the same method. Most of those were relaxed by a learned potential and then loosely by DFT, which in a few left the potential's cell as it was.", "In our tests the cohesive energies of 22 transition metals missed by 0.4 eV per atom on average, and a compound carries its elements' errors in proportion.", "The states at the Fermi level are averaged over about 0.1 eV.", "A label such as Mo1 counts that element's sites, in the structure's order.", "The formation energy is relative to bcc Mo and diamond Si.", "Our list of phases has no other structure of this formula, so none was compared."], "values": {"formation_energy_eV_per_atom": -0.414, "energy_above_hull_meV_per_atom": 34, "cohesive_energy_eV_per_atom": 5.49, "band_gap_eV": 0.0, "states_at_fermi_level_per_eV_per_atom": 0.24, "unenhanced_sommerfeld_coefficient_mJ_per_K2_per_mol_of_atoms": 0.56, "density_g_per_cm3": 6.94, "volume_Å3_per_atom": 13.68, "magnetic_order": "none", "dimensions_of_bonding": 3, "is_polar": false, "nearest_neighbours_Å": {"Mo–Si": 2.56}, "neighbours": {"Mo1": "10 Si (8 at 2.60 and 2 at 2.67 Å) and 4 Mo at 3.18 Å", "Mo2": "6 Si (4 at 2.56, 1 at 2.59 and 1 at 2.89 Å) and 8 Mo (4 at 2.80 and 4 at 3.18 Å)", "Si1": "6 Mo (4 at 2.56, 1 at 2.67 and 1 at 2.89 Å) and 4 Si at 2.63 Å", "Si2": "5 Mo (1 at 2.59 and 4 at 2.60 Å) and 5 Si (1 at 2.60 and 4 at 2.63 Å)"}, "lowest_mixture_of_other_formulas": [{"formula": "MoSi2", "space_group": "I4/mmm", "share_of_atoms": 0.673, "formation_energy_eV_per_atom": -0.471, "structure_is_from": "the Materials Project"}, {"formula": "Mo5Si3", "space_group": "I4/mcm", "share_of_atoms": 0.327, "formation_energy_eV_per_atom": -0.399, "structure_is_from": "the Materials Project"}], "energy_above_that_mixture_meV_per_atom": 34}, "structure": {"cell": {"a": 3.184, "c": 18.898}, "sites": [["Mo", "2a", 0, 0, 0], ["Mo", "4e", 0, 0, 0.2941], ["Si", "4e", 0, 0, 0.141], ["Si", "4e", 0, 0, 0.4311]], "relaxed_in": "r²SCAN", "before_relaxation": {"source": "a calculated one from the Alexandria database", "space_group": "I4/mmm", "cell": {"a": 3.195, "c": 19.069}, "sites": [["Mo", "2a", 0, 0, 0], ["Mo", "4e", 0, 0, 0.2946], ["Si", "4e", 0, 0, 0.141], ["Si", "4e", 0, 0, 0.4311]]}}, "notes_on_the_results": {"notes": ["The relaxed crystal is itself among the listed phases, one from Alexandria.", "No lower state came from starting with parallel spins.", "It has no gap, as the valence and conduction bands overlap, by at least 0.51 eV."]}, "run_times": {"relaxation_and_ground_state": ["The learned potential PET-MAD, first guess at the structure, which DFT may not use (7 atoms): 16 s on 4 vCPUs (Intel Xeon).", "r²SCAN single point, 5 runs (7 atoms): from 4 s (100 k-points, spin-polarised) to 19 s (1,024 k-points) on 4 vCPUs, summing to 54 s.", "r²SCAN relaxation (7 atoms, 400 k-points, 6 steps): 6 s on 4 vCPUs (AMD EPYC 9R45).", "r²SCAN single point with band energies, 4 runs (7 atoms, 576 k-points): from 6 s (bands at 218 k-points) to 11 s (bands at 705 k-points) on 4 vCPUs, summing to 34 s.", "Together these used 7.3 vCPU-minutes."]}}